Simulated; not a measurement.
{"formula": "Mg3NbPt4", "space_group": "P4/mmm", "property": "Bader charges", "method": {"name": "r²SCAN, with Bader's analysis of the density", "program": "our DFT code", "known_error": "In our tests on over 100 crystals, our DFT code's and VASP's mean charges of an element differed by 0.01 e in the median, and by about 0.3 e at most, in perchlorates, where our DFT code's match a calculation with all the electrons."}, "notes": ["Sites are numbered by element in the order of the structure's list, and are given only where an element's atoms differ by 0.05 e or more.", "A Bader charge is not an oxidation state: in a salt it's usually smaller, and in an alloy it also counts how the atoms share the space.", "Our own script averages the atoms' charges, and gives any maximum of the density on a bond between two like atoms of a non-metal or metalloid to those atoms.", "Electrons between the atoms, as in an electride, count as an atom's unless the density has a maximum there.", "The values leave out spin–orbit coupling."], "values": {"mean_charges_e": {"Mg": 1.61, "Nb": 1.25, "Pt": -1.52}, "charges_of_unlike_sites_e": {"Pt1": -1.65, "Pt2": -1.4}, "mean_basin_volumes_Å3": {"Mg": 5.1, "Nb": 13.1, "Pt": 24.2}}, "structure": {"cell": {"a": 2.915, "c": 14.735}, "sites": [["Mg", "1a", 0, 0, 0], ["Mg", "2g", 0, 0, 0.2425], ["Nb", "1b", 0, 0, 0.5], ["Pt", "2h", 0.5, 0.5, 0.1217], ["Pt", "2h", 0.5, 0.5, 0.3701]], "relaxed_in": "r²SCAN", "starting_structure": "a calculated one from the Alexandria database"}, "ground_state": {"method": "r²SCAN", "program": "our DFT code", "energy_above_hull_meV_per_atom": 15, "magnetic_order": "none"}, "run_times": {"this_property": ["Our DFT code, r²SCAN single point with Bader charges (8 atoms, 676 k-points): 22 s on 4 vCPUs (AMD EPYC)."]}}